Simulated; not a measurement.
{"material": "amorphous SiO₂/largely crystalline HfO₂ with an oxide layer of 50% Be and 50% Mg", "family": "dipole layers between amorphous silica and largely crystalline hafnia", "design": {"dopant": "Mg", "codopant": "Be", "share": 50}, "added_cations_1e14_per_cm2": {"Be": 3.63, "Mg": 3.63}, "method": "Learned potentials made this structure. NEP89 quenched the two films, and PET-MAD relaxed them, and then, with every mass set to 25 u, melted the middle of the stack at 5000 K, held it at 3200 K for 4.5 ps, cooled it to 1400 K in 9 ps and then to 100 K, and relaxed it. r²SCAN at 500 eV (PAW, Γ point, dipole correction) then relaxed it for up to 12 steps, towards 0.12 eV/Å. Atoms tagged 0 stayed where the potentials put them, and those tagged 2 moved as one body. The undoped stacks' and crystalline oxides' values were calculated beforehand in the DFT code, with the same PAW files. A threshold shift is the vacuum step of a blank, which is the same stack with a layer of HfO₂, less this stack's.", "check_against_measurements": "This method missed its check: for six elements, differences between mean shifts were 0.32 V off, where 0.25 was allowed and predicting no change gives 0.44. That supports a large change's direction, and not its size. The other quantities are unchecked. No measured shift was compared for Be.", "limits": "There is no silicon channel, gate metal or fixed charge, and the layer was put at the interface by hand. The potentials have no explicit long-range electrostatics. PET-MAD's energies favour large dipoles more than r²SCAN's do, so it probably exaggerates differences between layers. The slab's free faces can set its gap. The melt's height is fixed by an assumed volume for each oxide, which the added thickness mostly repeats.", "note": "This is one small glass. Its step scatters from glass to glass by 0.6 to 1.2 V, depending on the layer, so only the mean of many is a prediction. A state's shares are as the DFT code divides it among the atoms, and another division would give other shares.", "zero_of_the_shifts": "The blank only adds HfO₂ to HfO₂, which should shift nothing, yet its vacuum step lies 0.26 ± 0.05 V from that of the stack with no layer, for an unknown cause. So the zero of these shifts is unsure by about that much, and those from the blank were mostly more negative than the measured ones. This layer's mean shift is negative from the blank and positive from the stack with no layer, so the calculation doesn't show which way it moves a threshold.", "threshold_shift_of_all_cells_V": {"mean": -0.134, "standard_error": 0.073, "cells": 125, "mean_from_the_stack_with_no_layer": 0.137}, "r2SCAN": {"vacuum_step_hafnia_less_silica_eV": 0.118, "slab_gap_eV": 4.011, "highest_filled_state_shares": {"O": 0.95, "Si": 0.0, "Hf": 0.05, "Be": 0.0, "Mg": 0.0}, "lowest_empty_state_shares": {"O": 0.68, "Si": 0.21, "Hf": 0.03, "Be": 0.01, "Mg": 0.07}, "threshold_shift_V": -1.125, "largest_force_left_eV_per_angstrom": 0.074, "dopants": {"Be": {"effective_coordination_number": 3.26, "oxygen_bond_angstrom": 1.58, "share_of_its_oxygens_on_Si": 0.6, "share_of_its_oxygens_on_Hf": 0.4}, "Mg": {"effective_coordination_number": 3.76, "oxygen_bond_angstrom": 1.989, "share_of_its_oxygens_on_Si": 0.5, "share_of_its_oxygens_on_Hf": 0.5}}, "Si_O_Si_bridges": 43, "oxygens_on_one_Si": 10, "O_O_bonds": 0}, "structure_from_the_learned_potentials": {"cell_angstrom": [10.5, 10.5, 28.0], "elements": "O Si O Si O O O O O O Si O Si O O O O Si O Si O O O Si O O Si O O O O Si Si Si O O Si O Si O O O O O O O Si Si Si O Si O Si Si O Si O O O O Si O Si Si O O O O O O Si O O Hf O O Hf Hf Hf Hf O Hf O O Hf O Hf Hf Hf Hf O Hf O O O Hf O O Hf Hf O O O O O O O O O O O Hf Hf O O O O O Hf O Hf Hf O Hf Hf O O O Hf O O O O O O O Hf O O O O O O O Be O O O O O Mg Mg O Be O O Mg Be Be Mg", "tags": "0111001110100100101001000110011000001110001100011101000001111011111110112112122221121222211112211221122221221212112122212112111222211211111212111111111111111111", "positions_angstrom": [[3.092, 1.121, 7.692], [0.477, 9.536, 10.517], [1.992, 5.466, 15.074], [6.768, 8.361, 11.224], [2.183, 6.984, 5.901], [3.866, 6.94, 7.942], [1.74, 2.232, 9.651], [10.162, 8.239, 9.932], [2.741, 5.923, 10.065], [9.058, 6.115, 8.61], [6.973, 9.874, 13.524], [5.565, 9.463, 7.534], [1.804, 0.98, 8.658], [5.444, 7.252, 16.778], [3.583, 2.873, 5.878], [0.832, 9.074, 6.54], [7.506, 4.48, 10.527], [8.568, 6.41, 7.1], [5.755, 9.056, 14.211], [7.041, 9.083, 8.096], [3.903, 4.361, 8.175], [1.091, 9.085, 11.933], [1.005, 6.893, 8.213], [4.42, 4.039, 6.661], [9.868, 6.897, 6.211], [7.379, 6.811, 11.218], [6.902, 1.859, 12.069], [9.535, 0.22, 5.532], [8.294, 2.97, 8.161], [6.158, 0.443, 12.498], [5.214, 8.46, 11.742], [8.001, 0.454, 6.064], [0.483, 0.132, 6.266], [3.167, 1.306, 6.087], [6.786, 10.088, 5.326], [8.024, 4.979, 6.477], [6.344, 5.534, 11.044], [2.751, 5.134, 19.034], [1.761, 5.392, 11.199], [7.524, 7.674, 7.342], [7.779, 2.079, 5.886], [0.487, 0.898, 7.713], [6.97, 8.941, 9.716], [1.964, 6.281, 12.502], [7.997, 10.326, 7.594], [5.934, 3.531, 6.868], [3.774, 6.914, 6.297], [8.011, 3.076, 9.778], [2.067, 2.295, 11.259], [1.7, 10.091, 9.57], [7.532, 3.424, 6.81], [7.986, 4.613, 13.528], [3.947, 5.738, 9.048], [5.308, 9.598, 5.937], [4.627, 8.132, 5.586], [0.841, 7.464, 6.689], [4.285, 0.281, 5.52], [6.928, 2.02, 10.408], [7.737, 8.984, 12.379], [9.825, 0.166, 10.636], [9.774, 1.579, 11.43], [4.343, 5.45, 5.833], [10.364, 6.751, 9.345], [1.173, 6.239, 13.925], [0.199, 5.738, 10.629], [5.35, 5.803, 9.828], [2.07, 3.89, 11.575], [3.357, 1.486, 11.609], [9.477, 2.831, 10.415], [1.712, 0.873, 5.455], [1.615, 9.189, 13.482], [5.611, 5.415, 12.469], [3.87, 3.182, 20.667], [9.205, 3.887, 14.978], [7.547, 3.476, 16.21], [9.071, 8.428, 22.621], [7.01, 1.441, 17.12], [10.368, 3.177, 22.25], [2.456, 8.429, 21.149], [5.12, 3.177, 22.251], [6.591, 10.177, 20.859], [6.862, 8.516, 17.618], [0.813, 10.315, 14.265], [9.12, 6.676, 20.664], [3.964, 10.096, 18.471], [9.071, 1.43, 22.621], [10.368, 6.676, 22.249], [10.369, 10.176, 22.25], [7.705, 1.427, 21.146], [1.435, 5.185, 17.362], [0.046, 1.642, 19.096], [3.798, 3.239, 18.456], [10.007, 2.219, 14.574], [9.12, 10.176, 20.664], [3.822, 8.43, 22.625], [6.509, 5.176, 16.803], [6.149, 2.922, 12.921], [3.821, 4.934, 22.625], [2.455, 4.93, 21.15], [4.127, 6.82, 18.542], [2.462, 3.501, 17.082], [1.012, 4.927, 22.672], [3.821, 1.43, 22.624], [9.071, 4.929, 22.622], [1.343, 6.679, 20.86], [5.358, 8.466, 18.997], [9.122, 3.178, 20.663], [6.264, 8.426, 22.669], [7.976, 4.772, 18.857], [6.593, 3.177, 20.861], [0.125, 4.835, 18.998], [5.119, 10.176, 22.25], [9.812, 0.435, 15.427], [0.335, 7.031, 17.562], [6.264, 1.427, 22.672], [5.137, 5.037, 18.216], [1.342, 3.178, 20.862], [1.342, 10.179, 20.861], [7.706, 4.927, 21.146], [8.094, 10.049, 17.05], [2.455, 1.429, 21.15], [9.258, 6.437, 18.564], [8.302, 8.346, 19.036], [7.705, 8.428, 21.146], [9.518, 0.083, 18.538], [2.907, 6.735, 16.89], [5.392, 2.446, 17.577], [3.87, 10.178, 20.666], [5.119, 6.676, 22.25], [6.592, 6.677, 20.859], [3.871, 6.68, 20.665], [7.878, 6.686, 17.021], [7.984, 0.037, 14.552], [1.013, 8.428, 22.673], [4.135, 7.04, 14.286], [3.256, 9.325, 13.369], [9.491, 3.227, 18.521], [2.702, 8.446, 19.022], [7.776, 1.475, 18.977], [1.013, 1.427, 22.674], [5.647, 10.249, 17.148], [6.264, 4.926, 22.672], [3.144, 9.568, 16.751], [3.103, 1.368, 18.977], [4.54, 8.289, 13.301], [0.73, 1.788, 12.06], [1.202, 7.825, 14.325], [10.253, 5.522, 13.721], [9.186, 1.706, 16.976], [0.217, 9.963, 17.069], [8.998, 5.541, 12.178], [4.559, 8.816, 15.728], [8.488, 1.602, 12.408], [6.472, 4.257, 13.594], [5.728, 4.978, 14.922], [10.102, 4.419, 16.676], [1.57, 8.515, 17.243], [3.18, 6.418, 15.404], [5.084, 5.887, 13.894], [4.254, 10.427, 12.037]]}, "structure_after_r2SCAN": {"cell_angstrom": [10.5, 10.5, 28.0], "elements": "O Si O Si O O O O O O Si O Si O O O O Si O Si O O O Si O O Si O O O O Si Si Si O O Si O Si O O O O O O O Si Si Si O Si O Si Si O Si O O O O Si O Si Si O O O O O O Si O O Hf O O Hf Hf Hf Hf O Hf O O Hf O Hf Hf Hf Hf O Hf O O O Hf O O Hf Hf O O O O O O O O O O O Hf Hf O O O O O Hf O Hf Hf O Hf Hf O O O Hf O O O O O O O Hf O O O O O O O Be O O O O O Mg Mg O Be O O Mg Be Be Mg", "tags": "0111001110100100101001000110011000001110001100011101000001111011111110112112122221121222211112211221122221221212112122212112111222211211111212111111111111111111", "positions_angstrom": [[3.092, 1.121, 7.692], [0.518, 9.536, 10.509], [2.306, 5.617, 14.997], [6.907, 8.356, 11.185], [2.183, 6.984, 5.901], [3.866, 6.94, 7.942], [1.796, 2.259, 9.615], [10.188, 8.24, 9.937], [2.696, 5.888, 9.993], [9.058, 6.115, 8.61], [7.232, 9.868, 13.489], [5.565, 9.463, 7.534], [1.804, 0.98, 8.658], [5.977, 7.504, 16.728], [3.583, 2.873, 5.878], [0.832, 9.074, 6.54], [7.502, 4.48, 10.368], [8.568, 6.41, 7.1], [5.988, 9.092, 14.16], [7.041, 9.083, 8.096], [3.903, 4.361, 8.175], [1.166, 9.095, 11.91], [1.005, 6.893, 8.213], [4.42, 4.039, 6.661], [9.868, 6.897, 6.211], [7.495, 6.802, 11.141], [7.082, 1.903, 12.155], [9.535, 0.22, 5.532], [8.294, 2.97, 8.161], [6.366, 0.466, 12.528], [5.372, 8.486, 11.686], [8.001, 0.454, 6.064], [0.483, 0.132, 6.266], [3.167, 1.306, 6.087], [6.786, 10.088, 5.326], [8.024, 4.979, 6.477], [6.434, 5.531, 10.987], [3.257, 5.508, 18.933], [1.785, 5.417, 11.2], [7.524, 7.674, 7.342], [7.779, 2.079, 5.886], [0.487, 0.898, 7.713], [7.057, 8.959, 9.692], [2.132, 6.359, 12.432], [7.997, 10.326, 7.594], [5.934, 3.531, 6.868], [3.774, 6.914, 6.297], [8.061, 3.066, 9.777], [2.161, 2.328, 11.218], [1.73, 10.09, 9.547], [7.532, 3.424, 6.81], [8.315, 4.626, 13.432], [3.947, 5.738, 9.048], [5.308, 9.598, 5.937], [4.627, 8.132, 5.586], [0.841, 7.464, 6.689], [4.285, 0.281, 5.52], [7.009, 2.034, 10.493], [7.919, 8.956, 12.302], [9.865, 0.163, 10.598], [9.882, 1.586, 11.38], [4.343, 5.45, 5.833], [10.366, 6.752, 9.348], [1.437, 6.4, 13.902], [0.211, 5.785, 10.67], [5.329, 5.844, 9.864], [2.053, 3.912, 11.587], [3.508, 1.594, 11.532], [9.552, 2.82, 10.356], [1.712, 0.873, 5.455], [1.83, 9.297, 13.397], [5.823, 5.375, 12.454], [4.442, 3.561, 20.567], [9.64, 4.044, 14.911], [8.066, 3.79, 16.178], [9.642, 8.808, 22.522], [7.512, 1.826, 17.102], [10.939, 3.556, 22.15], [3.028, 8.809, 21.049], [5.691, 3.557, 22.152], [7.162, 10.557, 20.76], [7.35, 8.883, 17.514], [1.107, 10.457, 14.186], [9.691, 7.056, 20.564], [4.478, 10.443, 18.36], [9.642, 1.81, 22.522], [10.939, 7.056, 22.15], [10.94, 10.556, 22.151], [8.276, 1.807, 21.046], [1.918, 5.471, 17.279], [0.608, 1.996, 18.979], [4.349, 3.618, 18.376], [10.261, 2.33, 14.421], [9.691, 10.556, 20.565], [4.393, 8.81, 22.525], [7.029, 5.489, 16.834], [6.393, 2.929, 13.113], [4.392, 5.314, 22.526], [3.026, 5.31, 21.05], [4.621, 7.161, 18.458], [3.073, 3.885, 16.956], [1.583, 5.307, 22.572], [4.392, 1.81, 22.524], [9.642, 5.308, 22.523], [1.914, 7.059, 20.761], [5.864, 8.796, 18.889], [9.693, 3.557, 20.564], [6.836, 8.806, 22.57], [8.496, 5.142, 18.713], [7.164, 3.556, 20.761], [0.623, 5.193, 18.882], [5.69, 10.556, 22.151], [10.126, 0.58, 15.374], [0.849, 7.335, 17.411], [6.835, 1.807, 22.573], [5.687, 5.418, 18.273], [1.913, 3.557, 20.763], [1.914, 10.559, 20.762], [8.277, 5.307, 21.046], [8.624, 10.401, 16.919], [3.026, 1.808, 21.05], [9.777, 6.814, 18.456], [8.808, 8.728, 18.912], [8.276, 8.808, 21.047], [10.058, 0.446, 18.457], [3.431, 7.03, 16.704], [5.965, 2.961, 17.463], [4.442, 10.558, 20.566], [5.69, 7.056, 22.15], [7.163, 7.056, 20.76], [4.442, 7.06, 20.566], [8.401, 7.035, 16.921], [8.359, -0.054, 14.433], [1.584, 8.807, 22.574], [4.437, 7.092, 14.161], [3.457, 9.379, 13.219], [10.017, 3.555, 18.412], [3.208, 8.781, 18.911], [8.344, 1.874, 18.908], [1.584, 1.806, 22.574], [6.216, 10.717, 17.269], [6.835, 5.306, 22.572], [3.716, 9.837, 16.636], [3.671, 1.74, 18.858], [4.75, 8.359, 13.188], [0.858, 1.719, 11.975], [1.487, 7.967, 14.299], [10.486, 5.745, 13.745], [9.696, 2.004, 16.884], [0.713, 10.248, 17.004], [9.166, 5.847, 12.263], [4.8, 8.64, 15.631], [8.661, 1.633, 12.418], [6.819, 4.303, 13.667], [6.177, 5.193, 14.929], [10.67, 4.575, 16.56], [2.08, 8.84, 17.145], [3.537, 6.482, 15.281], [5.437, 5.955, 13.857], [4.459, 10.575, 12.031]]}, "run_times": ["melt and quench of 2 cells with the learned potential PET-MAD, 64 runs (160 atoms): 2,148 to 7,943 s each on 4 vCPUs (AMD EPYC, Intel Xeon).", "r²SCAN relaxation, 126 runs (160 atoms): 101 to 791 s each on 16 vCPUs (AMD EPYC, Intel Xeon).", "HSE06 single point, 4 runs (160 atoms): 426 to 880 s each on 16 vCPUs (AMD EPYC, Intel Xeon)."]}